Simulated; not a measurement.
{"series": "Core levels after adsorption of the compounds MMe3 on bare NiSi(010), in the setting Pnma, whose b is the shortest axis", "what_changes": "the central atom M", "about": "These values are gathered from the members' own records, and the series may have further members that aren't given here. A pair of members is compared in the methods that have both. The methods disagree on it if two put it in opposite orders, each by more than any stated margin, and it's otherwise too close to tell if one is within that margin. Signs are counted likewise. A percentage is null where the mean size is within the margin. Agreement between methods doesn't show that they're right.", "quantities": [{"quantity": "shift of the named atom's line from the free molecule's, in eV", "methods_and_checks": ["Plane-wave PAW DFT in VASP 6.6.1, as the difference of total energies with and without a core hole, corrected on a surface for the hole's periodic images. Each functional takes the same structure, which r²SCAN+rVV10 in our DFT code relaxed, mostly from a learned potential's proposal. Each element's binding energies are tied to one measured line, so the functionals' agreement on their size shows little, and it's their changes between members that test them. The runs have a frozen core, and on our test molecules r²SCAN's 2p shifts of Al, Si, P and S were on average 6 to 7% larger than all-electron PySCF's, by up to 0.6 eV, and some metals' were off by as large a share or more. A small shift whose initial- and final-state parts nearly cancel can be off by a larger one. A member with unlike atoms of an element gives the sort that its note names. Unless the quantity names an element, that atom can be of another element from one member to the next, as the one that binds comes first. Outside metals each face has its own zero, its vacuum level, so a change of binding energy between faces includes that of their potentials, and spectra wouldn't show it as it stands. Members can differ in their site and coverage, and their own records have the known errors."], "members": [{"member": "BMe3", "note": "1s of B in BMe3, bonded to 3 C, and to Si and Ni of the surface; counted from free BMe3's B bonded to 3 C; its sort is unchecked against measurements", "r²SCAN": -1.98, "RPBE": -2.1, "PBEsol": -1.92}, {"member": "AlMe3", "note": "2p3/2 of Al in AlMe3, bonded to 3 C, and to 2 Ni of the surface; counted from free AlMe3's Al bonded to 3 C; its sort is unchecked against measurements", "r²SCAN": -1.73, "RPBE": -1.83, "PBEsol": -1.73}, {"member": "GaMe3", "note": "2p3/2 of Ga in GaMe3, bonded to 3 C, and to 2 Ni of the surface; counted from free GaMe3's Ga bonded to 3 C; its sort is unchecked against measurements", "r²SCAN": -2.26, "RPBE": -2.32, "PBEsol": -2.21}, {"member": "InMe3", "note": "3d5/2 of In in InMe3, bonded to 2 C, and to 2 Ni of the surface; counted from free InMe3's In bonded to 3 C; its own record has a doubt; its sort is unchecked against measurements", "r²SCAN": -1.97, "RPBE": -2.04, "PBEsol": -1.96}], "agreement": {"margin": 0.1, "all methods": {"on_each_member's_sign": {"agree": 4, "disagree": 0}, "on_each_pair's_order": {"agree": 5, "disagree": 0, "too_close_to_tell": 1}}, "RPBE against r²SCAN": {"on_each_member's_sign": {"agree": 4, "disagree": 0}, "on_each_pair's_order": {"agree": 5, "disagree": 0, "too_close_to_tell": 1}, "mean_difference": -0.0875, "mean_absolute_difference_as_percent_of_the_mean_size": 4.4, "mean_absolute_difference_in_changes_between_members_as_percent_of_their_mean_size": 13.1}, "PBEsol against r²SCAN": {"on_each_member's_sign": {"agree": 4, "disagree": 0}, "on_each_pair's_order": {"agree": 5, "disagree": 0, "too_close_to_tell": 1}, "mean_difference": 0.03, "mean_absolute_difference_as_percent_of_the_mean_size": 1.5, "mean_absolute_difference_in_changes_between_members_as_percent_of_their_mean_size": 13.8}}}, {"quantity": "C 1s binding energy from the Fermi level, in eV", "methods_and_checks": ["Plane-wave PAW DFT in VASP 6.6.1, as the difference of total energies with and without a core hole, corrected on a surface for the hole's periodic images. Each functional takes the same structure, which r²SCAN+rVV10 in our DFT code relaxed, mostly from a learned potential's proposal. Each element's binding energies are tied to one measured line, so the functionals' agreement on their size shows little, and it's their changes between members that test them. The runs have a frozen core, and on our test molecules r²SCAN's 2p shifts of Al, Si, P and S were on average 6 to 7% larger than all-electron PySCF's, by up to 0.6 eV, and some metals' were off by as large a share or more. A small shift whose initial- and final-state parts nearly cancel can be off by a larger one. A member with unlike atoms of an element gives the sort that its note names. Unless the quantity names an element, that atom can be of another element from one member to the next, as the one that binds comes first. Outside metals each face has its own zero, its vacuum level, so a change of binding energy between faces includes that of their potentials, and spectra wouldn't show it as it stands. Members can differ in their site and coverage, and their own records have the known errors."], "members": [{"member": "BMe3", "note": "1s of C in BMe3, bonded to 3 H and B, and to Si of the surface; its sort is unchecked against measurements", "r²SCAN": 284.39, "RPBE": 284.4, "PBEsol": 284.43}, {"member": "AlMe3", "note": "1s of C in AlMe3, bonded to 3 H and Al, and to Ni of the surface; the mean of 1 at 283.55 and 1 at 283.74 in r²SCAN; its sort is unchecked against measurements", "r²SCAN": 283.65, "RPBE": 283.71, "PBEsol": 283.77}, {"member": "GaMe3", "note": "1s of C in GaMe3, bonded to 3 H and Ga, and to Ni of the surface; its sort is unchecked against measurements", "r²SCAN": 283.36, "RPBE": 283.44, "PBEsol": 283.49}, {"member": "InMe3", "note": "1s of C in InMe3, bonded to 3 H, and to Ni of the surface; its own record has a doubt; its sort is unchecked against measurements", "r²SCAN": 283.05, "RPBE": 283.13, "PBEsol": 283.19}], "agreement": {"margin": 0.1, "all methods": {"on_each_member's_sign": {"agree": 4, "disagree": 0}, "on_each_pair's_order": {"agree": 6, "disagree": 0}}, "RPBE against r²SCAN": {"on_each_member's_sign": {"agree": 4, "disagree": 0}, "on_each_pair's_order": {"agree": 6, "disagree": 0}, "mean_difference": 0.0575, "mean_absolute_difference_as_percent_of_the_mean_size": 0.0, "mean_absolute_difference_in_changes_between_members_as_percent_of_their_mean_size": 5.3}, "PBEsol against r²SCAN": {"on_each_member's_sign": {"agree": 4, "disagree": 0}, "on_each_pair's_order": {"agree": 6, "disagree": 0}, "mean_difference": 0.108, "mean_absolute_difference_as_percent_of_the_mean_size": 0.0, "mean_absolute_difference_in_changes_between_members_as_percent_of_their_mean_size": 7.2}}}, {"quantity": "shift from the substrate's own line, of a surface atom that the species has changed, in eV", "methods_and_checks": ["Plane-wave PAW DFT in VASP 6.6.1, as the difference of total energies with and without a core hole, corrected on a surface for the hole's periodic images. Each functional takes the same structure, which r²SCAN+rVV10 in our DFT code relaxed, mostly from a learned potential's proposal. Each element's binding energies are tied to one measured line, so the functionals' agreement on their size shows little, and it's their changes between members that test them. The runs have a frozen core, and on our test molecules r²SCAN's 2p shifts of Al, Si, P and S were on average 6 to 7% larger than all-electron PySCF's, by up to 0.6 eV, and some metals' were off by as large a share or more. A small shift whose initial- and final-state parts nearly cancel can be off by a larger one. A member with unlike atoms of an element gives the sort that its note names. Unless the quantity names an element, that atom can be of another element from one member to the next, as the one that binds comes first. Outside metals each face has its own zero, its vacuum level, so a change of binding energy between faces includes that of their potentials, and spectra wouldn't show it as it stands. Members can differ in their site and coverage, and their own records have the known errors."], "members": [{"member": "BMe3", "note": "2p3/2 of surface Ni bonded to H and 4 Si, and to C and B of the species; its sort is unchecked against measurements", "r²SCAN": -0.59, "RPBE": -0.57, "PBEsol": -0.55}, {"member": "AlMe3", "note": "2p3/2 of surface Ni bonded to 5 Si, and to C and Al of the species; its sort is unchecked against measurements", "r²SCAN": -0.74, "RPBE": -0.71, "PBEsol": -0.69}, {"member": "GaMe3", "note": "2p3/2 of surface Ni bonded to 4 Si, and to C and Ga of the species; its sort is unchecked against measurements", "r²SCAN": -0.68, "RPBE": -0.66, "PBEsol": -0.65}, {"member": "InMe3", "note": "2p3/2 of surface Ni bonded to 4 Si, and to C and In of the species; its own record has a doubt; its sort is unchecked against measurements", "r²SCAN": -0.55, "RPBE": -0.53, "PBEsol": -0.53}], "agreement": {"margin": 0.1, "all methods": {"on_each_member's_sign": {"agree": 4, "disagree": 0}, "on_each_pair's_order": {"agree": 3, "disagree": 0, "too_close_to_tell": 3}}, "RPBE against r²SCAN": {"on_each_member's_sign": {"agree": 4, "disagree": 0}, "on_each_pair's_order": {"agree": 3, "disagree": 0, "too_close_to_tell": 3}, "mean_difference": 0.0225, "mean_absolute_difference_as_percent_of_the_mean_size": 3.5, "mean_absolute_difference_in_changes_between_members_as_percent_of_their_mean_size": 4.5}, "PBEsol against r²SCAN": {"on_each_member's_sign": {"agree": 4, "disagree": 0}, "on_each_pair's_order": {"agree": 3, "disagree": 0, "too_close_to_tell": 3}, "mean_difference": 0.035, "mean_absolute_difference_as_percent_of_the_mean_size": 5.5, "mean_absolute_difference_in_changes_between_members_as_percent_of_their_mean_size": 15.2}}}]}